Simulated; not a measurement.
{"molecule": "Ni(NMe2)", "what": "The cross section and rate for the ionisation of (dimethylamido)nickel by electrons, with its polarisability, in the gas", "formula": "C2H6NNi", "ligands": {"NMe2": "dimethylamido"}, "about": "Each species is calculated as one molecule in vacuum, in its lowest form found. Molecules are chosen to fill series, and some have never been made.", "series": ["The ions of M(NMe2), in the gas", "The ions of NiX, in the gas"], "method": {"structure": "The lowest form found of the neutral, a doublet, from starts that the learned potential OrbMol-v2 proposed. It was relaxed in ωB97X-D3(BJ), in PySCF.", "cross_section": "The binary-encounter-Bethe (BEB) model of Kim and Rudd (Phys. Rev. A 50, 3954), a formula with no fitted constant, on the binding and kinetic energies of Hartree–Fock orbitals from PySCF 2.15.1. Those are in def2-TZVP. The level with the largest share (24%) of the orbital that ωB97X-D3(BJ)'s ion lacks is moved to ωB97M-V's vertical ionisation energy, as is any that lies above that, and the others keep Hartree–Fock's energies, which are often too deep. The rates depend strongly on those levels, so they're rougher than the peak. It's the total over all the ions that a collision gives, but leaves out excitation followed by autoionisation. Orbitals of like energies are listed together. Atoms beyond Ne have that basis uncontracted, and SBKJC core potentials, after Huo and Kim (Chem. Phys. Lett. 319, 576). Ionisation from those cores is left out.", "on_G₀W₀'s_levels": "The same sum, on ωB97X-D3(BJ)'s orbitals in that basis, with their binding energies from PySCF's G₀W₀ (density-fitted, by analytic continuation), and with no level moved. Each estimates a band of the photoelectron spectrum, without spin–orbit coupling, though beyond about 20 eV a real band often breaks up into satellites. Levels that DFT puts deeper than 40 eV only keep DFT's energies, and are marked so. A level's make-up is Löwdin's, in the free atoms' orbitals. Each spin has levels of its own, which only roughly stand for the ion's multiplets.", "dipole_and_polarisability": "ωB97M-V without its VV10 term, in PySCF, with all electrons in x2c-TZVPPall and diffuse functions. The polarisability is the electronic part alone, from the dipole in small static fields."}, "checks_against_measurements": ["On 1 measured peak cross section of a transition metal's compound, BEB on Hartree–Fock's levels is off by 0.30 Å² (2.0%), but that is too few to judge. BEB on G₀W₀'s levels is off by 9.7%.", "The rates, and the cross sections away from the peak, aren't checked.", "On 23 measured first photoelectron bands of transition metals' compounds (mostly closed shells), G₀W₀ is off by a mean of 0.25 eV (2.6%) and at most 0.7 eV, which passes the limit of 5% that was set beforehand. Their deeper levels aren't checked.", "On 16 measured polarisabilities (of hydrides, halides, three metallocenes and OsO4), ωB97M-V is off by a mean of 0.31 Å³ (3.6%), which passes the limit of 6% that was set beforehand, as do its trends. It had no case like this one, so this counts as unchecked."], "doubts": ["Some of these results are doubtful; see the notes after them."], "vertical_ionisation_energy_eV": {"ωB97M-V": 6.77, "PBE0-D3(BJ)": 6.7, "r²SCAN-D4": 6.88, "B2GP-PLYP-D3(BJ)": 5.93, "CCSD(T)": 6.81}, "Hartree–Fock_orbitals_[binding_eV,kinetic_eV,electrons]": [[7.3, 15.7, 1, "moved to the ionisation energy"], [8.9, 43.7, 2], [11.7, 51.1, 1], [12.3, 56.0, 1], [13.6, 36.2, 2], [14.2, 27.6, 2], [15.5, 66.0, 1], [15.6, 45.0, 1], [16.2, 121.2, 1], [16.3, 26.0, 1], [16.4, 30.2, 1], [16.5, 46.0, 1], [16.8, 237.8, 1], [17.8, 122.2, 1], [17.8, 204.5, 1], [19.0, 248.0, 1], [19.1, 216.5, 1], [19.5, 237.2, 1], [20.4, 210.9, 1], [20.9, 247.4, 1], [22.4, 45.0, 1], [22.6, 78.4, 1], [25.5, 37.3, 2], [31.7, 47.5, 2], [86.3, 125.7, 3], [93.3, 127.6, 3], [133.0, 66.3, 1], [138.8, 66.9, 1], [305.7, 436.0, 4], [421.9, 601.9, 2]], "BEB_cross_section_Å²": {"8 eV": 0.318, "10 eV": 0.962, "12 eV": 1.65, "15 eV": 2.74, "20 eV": 4.87, "30 eV": 7.98, "50 eV": 10.6, "70 eV": 11.1, "100 eV": 10.9, "200 eV": 8.94, "500 eV": 5.53, "1000 eV": 3.45}, "its_peak": {"eV": 75, "Å²": 11.1}, "BEB_rate_coefficient_for_Maxwellian_electrons_m³_per_s": {"kT = 2 eV": {"value": 1e-15, "with_the_methods'_highest_and_lowest_ionisation_energies": [9.8e-16, 1.8e-15]}, "kT = 3 eV": {"value": 5e-15, "with_the_methods'_highest_and_lowest_ionisation_energies": [4.8e-15, 7e-15]}, "kT = 5 eV": {"value": 2.2e-14, "with_the_methods'_highest_and_lowest_ionisation_energies": [2.1e-14, 2.7e-14]}, "kT = 10 eV": {"value": 8.8e-14, "with_the_methods'_highest_and_lowest_ionisation_energies": [8.7e-14, 9.9e-14]}}, "on_G₀W₀'s_levels": {"G₀W₀_levels_[binding_eV,kinetic_eV,electrons,make-up]": [[7.2, 137.5, 1, "57% Ni 3d, 37% Ni 4s"], [7.4, 64.8, 1, "71% N 2p"], [7.7, 61.0, 1, "64% N 2p"], [8.0, 227.2, 1, "99% Ni 3d"], [8.2, 140.3, 1, "49% Ni 3d, 21% Ni 4s"], [8.3, 213.0, 2, "90% Ni 3d"], [9.0, 229.6, 3, "97% Ni 3d"], [10.6, 215.3, 1, "90% Ni 3d"], [11.3, 87.4, 1, "31% N 2p, 27% Ni 3d"], [11.6, 108.9, 1, "39% Ni 3d, 22% N 2p"], [12.6, 35.2, 2, "52% C 2p, 34% H 1s"], [13.3, 28.1, 2, "59% C 2p, 38% H 1s"], [14.5, 39.5, 2, "46% C 2p, 29% N 2p"], [14.8, 26.6, 1, "53% C 2p, 27% H 1s"], [14.9, 29.9, 1, "50% C 2p, 25% H 1s"], [15.3, 34.1, 2, "46% C 2p, 22% H 1s"], [19.4, 42.7, 2, "30% H 1s, 22% C 2p"], [22.3, 38.2, 2, "48% C 2s, 32% H 1s"], [26.6, 47.9, 2, "43% N 2s, 28% C 2s"], [72.0, 125.0, 4, "100% Ni 3p", "DFT's"], [74.0, 125.6, 2, "100% Ni 3p", "DFT's"], [113.5, 65.9, 2, "99% Ni 3s", "DFT's"], [279.4, 435.5, 4, "99% C 1s", "DFT's"], [391.0, 601.5, 2, "100% N 1s", "DFT's"]], "BEB_cross_section_Å²": {"8 eV": 0.113, "10 eV": 0.775, "12 eV": 1.53, "15 eV": 2.94, "20 eV": 5.7, "30 eV": 9.57, "50 eV": 12.9, "70 eV": 13.8, "100 eV": 13.8, "200 eV": 11.7, "500 eV": 7.45, "1000 eV": 4.71}, "its_peak": {"eV": 83, "Å²": 13.9}, "BEB_rate_coefficient_for_Maxwellian_electrons_m³_per_s": {"kT = 2 eV": 8.7e-16, "kT = 3 eV": 4.8e-15, "kT = 5 eV": 2.4e-14, "kT = 10 eV": 1e-13}, "agreement": "Its first level, at 7.16 eV, is 6% above ωB97M-V's vertical ionisation energy without its spin–orbit shift. Its peak is 25% above that on Hartree–Fock's levels, and its rate at kT = 3 eV is 3% below theirs."}, "in_ωB97M-V": {"dipole_moment_D": 2.26, "mean_polarisability_Å³": 11.5}, "atoms_in_ωB97X-D3(BJ)_Å": "Ni 0.000 0.000 0.000; C 1.586 -1.982 1.268; N 1.352 -0.589 0.964; C 2.362 0.263 1.550; H 2.564 -2.319 0.888; H 0.818 -2.615 0.819; H 1.581 -2.165 2.355; H 2.386 0.164 2.648; H 2.175 1.312 1.313; H 3.369 0.008 1.181", "notes_on_the_results": {"doubts": ["Hartree–Fock settled in another electronic state than DFT's, so the sum on its levels is rougher than usual.", "The double hybrid lies 0.77 eV outside the other functionals' range for the vertical ionisation energy. Either side may be wrong, as where one determinant describes a species badly.", "In the reference determinant of CCSD(T), Ni(NMe2) is a mixture of spins (⟨S²⟩ is 1.38, against 0.75 for a pure doublet), which makes CCSD(T) and B2GP-PLYP-D3(BJ) less sure.", "In B2GP-PLYP-D3(BJ), Ni(NMe2) slid away from the electronic state that it started in."]}, "run_times": ["ωB97X-D3(BJ) relaxations of a neutral species, with its vibrations, and its single points in four functionals and with spin–orbit coupling, and its ions at that structure, its Hartree–Fock orbitals and its dipole in small fields, in PySCF (10 atoms): 1,395 s on 4 vCPUs (Intel Xeon).", "ωB97X-D3(BJ) single points of a neutral and its cation, with the neutral's Hartree–Fock orbitals and G0W0 levels, in PySCF (10 atoms): 178 s on 4 vCPUs (Intel Xeon)."]}